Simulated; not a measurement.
{"formula": "ZnInGaO4", "space_group": "R3m", "property": "point defect", "of": {"defect": "interstitial F"}, "method": {"name": "DD-RSH-CAM supercell at one k-point, with the atoms relaxed from where r²SCAN left them after a search in PBEsol, and corrected for its size, with r²SCAN's changes of energy in a larger supercell of 175 atoms", "program": "VASP 6.6.1, with our DFT code for the band gap and the permittivities, and pydefect 0.10.1 for the correction", "known_error": "This sort of defect wasn't checked systematically, but donors' levels deeper than 0.1 eV were 0.4 eV from measured ones on average, and anion vacancies' 0.2 eV; those tests had no larger supercell and no relaxation in the hybrid. This method failed a later check on impurities of many sorts, though it would have passed without the cases in Ge. It missed 6 of 24 measured levels, and we allowed at most a fifth. With each missed one put at a band edge, it was off by 19% of the gap on average, and a guess of mid-gap by 28%. That leaves out 82 more, which it hadn't settled or hadn't been run for. Of the 17 in hosts other than Ge it missed 3, and was off by 14%, against that guess's 25%."}, "notes": ["Charges from +1 to −1 were calculated, in a supercell of 63 atoms whose images lie 9.9 Å apart. There, at one mean-value k-point, away from Γ, VASP relaxed 25 defect structures with PBEsol, and then, with r²SCAN, the best at each charge that the defect held. A relaxation stops, often at its first step in the second functional, once it is predicted to gain under 4 meV more in the first or 8 meV in the second, and that gain is counted. One that runs out of steps may have up to 50 meV left. The size correction (after Kumagai and Oba) uses a static permittivity of 9.4 to 13.0 by axis.", "Each charge's spin was chosen at a k-point that splits degenerate levels, and in PBEsol unless another came close there, so a higher one may be the true one. Only its likeliest places were calculated, so a lower one may have been missed. Only the nearest neighbours are listed, so longer bonds may be left out.", "In our tests on nine oxides of Zn, Cd or main-group metals, DD-RSH-CAM's gap was always wider than the measured one, by 0.7 eV on average. So this gap may be too wide, and levels may lie nearer one edge or both than is given.", "The remaining notes are on the crystal's structure and ground state.", "The gap of an oxide of Zn, Cd, In or tetravalent Sn in r²SCAN is often half the real one."], "caution": "Some of these results are doubtful; see the notes after them.", "structure": {"cell": {"a": 3.311, "c": 25.764}, "sites": [["Zn", "3a", 0, 0, 0], ["In", "3a", 0, 0, 0.2157], ["Ga", "3a", 0, 0, 0.4316], ["O", "3a", 0, 0, 0.0977], ["O", "3a", 0, 0, 0.3553], ["O", "3a", 0, 0, 0.5074], ["O", "3a", 0, 0, 0.9235]], "relaxed_in": "r²SCAN", "starting_structure": "a calculated one from the Materials Project"}, "values": {"host_band_gap_eV": 4.47, "stable_charges": [1, 0, -1], "further_charges_may_be_stable": true, "transition_levels": [{"charges": "+1/0", "above_valence_band_eV": 1.76, "below_conduction_band_eV": 2.71}, {"charges": "0/-1", "above_valence_band_eV": 2.32, "below_conduction_band_eV": 2.15}], "capture_of_a_carrier": {"charge_before": 0, "captures": "electron", "zero_phonon_line_eV": 2.15, "relaxation_energy_eV": 2.55, "mean_phonon_energy_meV": null, "huang_rhys_factor": null, "classical_barrier_to_nonradiative_capture_eV": null, "emission_peak_if_radiative_eV": null, "emission_width_at_300_K_eV": null}}, "ground_state": {"method": "r²SCAN", "program": "our DFT code", "energy_above_hull_meV_per_atom": 22, "magnetic_order": "none"}, "notes_on_the_results": {"notes": ["VASP then relaxed the perfect cell and four of the defect's structures in DD-RSH-CAM, on the same lattice. The perfect cell's atoms moved by up to 0.02 Å, which gained 0.05 eV, and the defect's structures were given the same moves beforehand. The valence-band top is the perfect cell's highest level, moved by r²SCAN's step from its k-point to the true top. The gap of 4.47 eV is DD-RSH-CAM's by our DFT code on r²SCAN's structure, plus the 0.05 eV by which relaxing widened it at the cell's k-point. DD-RSH-CAM's share of exact exchange falls from 100% at short range to 24% at long range, which is the inverse of the crystal's electronic permittivity, and is half way between at 0.3 Å.", "With r²SCAN, VASP also relaxed the states that are stable or nearly so in a larger supercell, of 175 atoms whose images lie 12.8 Å apart, and corrected them likewise. That changed their energies by −0.06 eV at 0 and −0.09 eV at −1. DD-RSH-CAM wasn't run in that cell, and its energies at those charges are given the same changes.", "As the Fermi level rises through the gap, the defect's charge goes from +1 to 0, then −1. (+1/0) lies 1.76 eV above the valence-band top and 2.71 eV below the conduction-band bottom. (0/−1) lies 2.32 eV above the valence-band top and 2.15 eV below the conduction-band bottom.", "Counting from the valence-band top, the study from r²SCAN's energies, in HSE06's gap of 3.0 eV, has (0/−1) at 1.04 eV. That puts (0/−1) 1.97 eV below HSE06's conduction-band bottom. That study's energy at a charge of 0 isn't plain r²SCAN's, whose self-interaction tends to spread a carrier. The trapped hole's energy is taken from its orbital, as calculated in the same structure without that carrier.", "At a charge of −1, it has 3 Ga at 1.94 Å and 3 O at 2.21 Å. At a charge of 0, with one unpaired electron and 77% of the atoms' spin on one O, it has 2 O at 2.06 to 2.42 Å, 1 Zn at 2.11 Å and 2 In at 2.12 to 2.45 Å, and one O atom has moved 1.1 Å away from it. At a charge of +1, with two unpaired electrons and 63% of the atoms' spin on one O, it has 2 In at 2.13 to 2.27 Å, 1 Zn at 2.16 Å and 1 O at 2.25 Å, and one O atom has moved 1.8 Å away from it.", "The defect's own relaxation in DD-RSH-CAM gained 0.38 eV at +1, 0.74 eV at 0 and 0.07 eV at −1. With self-interaction taken out, the study in r²SCAN traps a hole 1.04 eV from the valence-band top, at a charge of 0. Methods can differ by half an eV or more on such a carrier, even on one structure.", "At a charge of 0 the defect can capture an electron from the conduction-band bottom, which frees 2.15 eV. The atoms then rearrange, by 18.7 amu^½ Å in mass-weighted distance, and give 2.55 eV to phonons, which is more than that, so it gives off no light. Of that relaxation, 0.33 eV is the correction for the cell's size, mostly for the ions' polarisation beyond it. The motion and its forces are only those within the cell. An atom moves by 1.5 Å or more, so that distance is too long if a like site lies nearer. By the forces that set off that motion, the phonons' mean energy is 41 meV, and so the Huang–Rhys factor is 62. The two states' parabolas cross 0.02 eV up, which is the classical barrier to capture without light. Any error in DD-RSH-CAM's gap passes into these energies. One pair of parabolas doesn't describe so long a move, so the phonons' energy, the Huang–Rhys factor and the barrier can't be trusted. This hybrid's light wasn't checked against measurement.", "No starting structure put a second hole into the first one's distortion, so a state with two may lie lower than any here, which would deepen its level or add one.", "The functionals r²SCAN, HSE06 and DD-RSH-CAM agree that this defect can turn negative (an acceptor level), but not on whether it can also turn positive (a donor level): in r²SCAN it is stable at a charge of 0 and −1; in HSE06 at +1 and −1; in DD-RSH-CAM at +1, 0 and −1. A level counts here however deep it is, and needn't dope the crystal. In r²SCAN a state at a disputed charge isn't counted, so that difference may not be real. Further charges may be stable in each. The one level that can be compared is (0/−1): r²SCAN and DD-RSH-CAM put it 35% and 52% of the way up their gaps, and differ by 17% of the gap. These results aren't independent: each hybrid starts from r²SCAN's structures and spins and tries no other charge, and r²SCAN takes HSE06's band edges.", "Across a series of dopants between the atoms in this crystal, r²SCAN, HSE06 and DD-RSH-CAM agree on the trend of the levels that all three give as values. Among 9 dopants, 10 pairs of those levels have the same charges and lie at least 5% of the gap apart in some functional, and all three put 10 of these pairs in the same order. That leaves out any level that one of them doesn't settle, on which they may agree less. On whether a dopant can turn positive, negative, both or neither anywhere in the gap, they agree for 8 of the 9 whose stable charges all three give."]}, "run_times": {"this_property": ["Our DFT code, r²SCAN DFPT permittivity and Born charges with their ground state (7 atoms, 256 k-points, further k-points of its own for the field's response): 12 s on 16 vCPUs (AMD EPYC).", "Our DFT code, RPA@r²SCAN dielectric matrix at one q-point with its ground state (7 atoms, 16 k-points, 732 empty bands, 150 eV screening cutoff): 9 s on 4 vCPUs (AMD EPYC).", "Our DFT code, DD-RSH-CAM single point (7 atoms, 121 k-points): 15 s on 16 vCPUs (AMD EPYC).", "Our DFT code, DD-RSH-CAM's screened stand-in single point with band energies (7 atoms, 121 k-points, bands at 3 k-points): 36 s on 16 vCPUs (AMD EPYC).", "Our DFT code, r²SCAN single point (7 atoms, 121 k-points): 4 s on 4 vCPUs (AMD EPYC).", "Our DFT code, HSE06 single point with band energies (7 atoms, 121 k-points, bands at 3 k-points): 31 s on 16 vCPUs (AMD EPYC).", "Our DFT code, r²SCAN single point with band energies (7 atoms, 432 k-points, bands at 4 k-points): 5 s on 4 vCPUs (AMD EPYC).", "Our DFT code, r²SCAN DFPT Γ-point phonons, permittivity and Born charges with their ground state (7 atoms, 256 k-points, further k-points of its own for the field's response): 15 s on 16 vCPUs (AMD EPYC).", "pydefect, finite-size charge corrections, 37 runs: 2 to 4 s each on 4 vCPUs, summing to 1.9 min.", "Its runs, timed or not, include those on the perfect crystal, and the semilocal search for the defect's structures."]}}